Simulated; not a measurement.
{"film": "Cu", "face": "Cu(111)", "precursor": "Cu(dmap)2", "co_reactants": ["AlH3(N(CH3)3)"], "abbreviations": {"Hdmap": "1-dimethylamino-2-propanol, C5H13NO", "dmap": "1-dimethylamino-2-propoxide, C5H12NO"}, "about": "A calculated cycle of thermal atomic layer deposition (ALD), in growth on one face of the film itself, so it says nothing of nucleation on another material. Its values are calculated, and use a measurement only where they say so. The precursor and the process may never have been tried, and volatility wasn't calculated. * marks an adsorbed species, (g) a gas and (s) a solid. Formulas show which atoms are joined, and no multiple bonds.", "caveat": "In rev-vdW-DF2's tests of this slab with Cl, CO and an adatom, a finer k-mesh than the energies' moved an energy of adsorption by up to 0.02 eV (1.4%), a wider cell (where the site was the same) by 0.03 eV (2.2%), and more held layers by 0.04 eV (3.0%), where the percentages are of those energies' mean size.", "series": ["Thermal ALD on Cu(111) with AlH3(N(CH3)3), in which the metal's precursor changes", "Thermal ALD on Cu(111) from Cu(dmap)2, in which the co-reactant changes", "Thermal ALD from Cu(dmap)2 and AlH3(N(CH3)3), in which the film or its face changes"], "conditions": "Cu(dmap)2 at 10 Pa for 2 s, then AlH3(N(CH3)3) at 100 Pa for 10 s, each followed by 5 s in vacuum.", "method": {"slab": "The slab was cut from the crystal at rev-vdW-DF2's lattice (a = 3.608 Å), and is 6.2 Å thick, with its lowest 50% of atoms held.", "dft": "Plane-wave PAW DFT in our DFT code. Each adsorbed fragment and each step was calculated alone on a slab about 11 to 14 Å wide. Learned potentials proposed poses and paths, and rev-vdW-DF2 gave the structures and the adsorbates' harmonic vibrations. r²SCAN+rVV10, optB88-vdW and RPBE are single points on those. optB88-vdW is close kin to rev-vdW-DF2, so their agreement shows little. RPBE has no dispersion, and can leave a molecule unbound on those structures, which acts as a false barrier to its landing, so its kinetics means little for bulky precursors.", "network": "The steps were listed by rule: the loss of each ligand, the scissions of small fragments, chosen transfers of H and of ligands, and the ways to volatile products. A step outside that list may be faster. A metal complex or silane that any of our cycles doses is taken only in the pose in which it lands, even where a step makes it on the face. Some have a form that is lower by 0.2 to about 2 eV, so such a step can be far too slow. A larger ligand breaks down only by the one or two routes that a rough search with the learned potential PET-MAD found easiest, and takes H in one order. That choice matters: for one Ru precursor, adding other cycles' carbon fragments cut the growth 7 to 600 times, and the precursor's own deposition thousands of times. The co-reactant by itself runs on all this cycle's steps, which depend on the precursor's ligands, so its own deposit, and whether growth counts as self-limited, can differ greatly between cycles on one face.", "rates": "Harmonic transition-state theory, on the adsorbates' own modes less a saddle's lowest, with those under 50 cm⁻¹ raised to that, and ideal gases with their full entropy. There's no tunnelling, and equivalent paths count once. Diffusion and a molecule's landing in its adsorbed state are assumed to have no barrier. An atom joins or leaves a solid, with no barrier, as a bare adatom. On a flat face a lone one usually lies well above the solid, so the last ligand may leave more easily at a real step or island. A metal atom can also do so with one of the face's O, as at a kink, and in a further run with one halogen. Either can give etching, which may or may not be real. Where DFT's layers of a compound film's own elements, or of Al or Zn, gather into islands, atoms also pass straight between those and the solids, which can speed etching as well as growth, though a step's values are a lone adatom's. Other atoms first have to leave theirs.", "simulation": "Our own mean-field rate equations, with 15 sites a nm² and nothing fitted to measurements, ran from the clean face for up to 100 cycles. Residues can go on building up for thousands, so even a growth that isn't marked as still changing may later fall, or stop. By-products never return, one with a metal, Si or B but no C or H leaves no faster than its vapour pressure in that functional allows (where it isn't also a reactant, and the calculated solids and 100 Pa of O2 can make it up; RPBE's is often many powers of ten above the others', and can give false etching), and the face keeps its structure. In a cycle, residues stay on top and block the face, and a solid that their chemical potentials favour is only noted. The precursor was also run by itself, on the steps that all its cycles on this face share, and once more with its metal's carbides, nitrides, oxides and phosphides free to grow and one atomic layer of the film within reach. Any carbon of its own can also become graphite, with no barrier, in a third such run, and in no other. In those three its own O, and its N except on a nitride, are crowded as its other fragments are. No other solid has a surface of its own, so the model can miss the growth of an oxide that ends a real window. The cycles ended sooner only where they repeated exactly, or were very slow to integrate. Any others are marked as still changing if their deposit varied by over 5% plus 0.005 atoms a nm² in the last 30, unless they swing. A swing's mean can depend on the time steps. Bare foreign adatoms that are under 1e-20 a site name no solid, unless the face also holds islands of them, or bare carbon chains.", "crowding": "A fragment's binding weakens as in DFT's layers of it, or of one with the same two or more atoms other than H, and steeply beyond the densest, which a small cell can make too sharp for a large ligand. Any other, and NH3, is raised by the layer's spreading pressure times its van der Waals footprint, and if it's volatile by at most its binding. Any attraction in DFT's layers is left out, unless single atoms gather into islands. A gas with a calculated vapour pressure counts as volatile above 1e-4 Pa, a sharp switch that can itself start or stop the growth. Only this cycle's own layers lend their curves, so another cycle on this face may crowd the same fragment differently. A molecule that may lie on top of the layer takes almost no room, so one that evaporates slowly can pile up past a layer. A metal complex's saddle is raised as its reactants are, and any other by the mean of its two sides. There are no hydrogen bonds between unlike species, so NH3 and H2O are hindered too much. In 5678 of our rev-vdW-DF2 calculations of a fragment or a saddle in a layer of another, made after this rule was chosen, the mean rise was 0.52 eV, and 0.80 eV by this rule, whose mean error was 0.50 eV (77% of the rises' mean size). 40% of those layers were of O, CO, Cl or F, and 75% on pure metals. A full layer can jam, since a step's products need their whole size in it, which can give a false lack of growth. Growth can be very sensitive to those sizes: making one residue 7% smaller cut one cycle's a hundredfold, and giving fragments that differ only in H their own sizes, in place of one, moved some onsets by over 200 K, in several functionals alike. The model also assumes that H crowds only H, that bare metal atoms crowd only each other, that a co-reactant's own O, N, halogen, Si, B, Al or Zn species crowd only each other (but for O beside a halide or oxide precursor), and that all the rest crowd each other. In DFT's layers those groups do crowd each other. The assumption stands in for a real layer's defects and for reactions on top of it, so the groups' amounts can add up to more than a real face holds. One further run has a single group. Where a layer was calculated in two cells, and its lone fragment binds more strongly in the wider one than in the narrower, that gain is left out, as is any smaller repulsion. Once off its Al, the alane's amine is crowded with the precursor's residues, on its own layer's curve, but is raised by at most its binding."}, "checks_against_measurements": ["This model missed our pass mark against published processes (70% of each outcome right, and temperatures within 50 K, better than guessing their median and 75% in order). So did an earlier version, whose cases guided its changes. It ran at its own doses, on flat faces, and is fitted to no case, but wasn't built blind to any. Growth counted, self-limited or not, at any temperature that the paper tried, unless one foreign solid stayed favoured. The figures are rev-vdW-DF2's. Its new cases are too few for a pass. Of 6 processes that grew the metal, it grew it in 3, but all of those are just old cases with one more dose. In 6 that grew an oxide or a nitride, it grew no metal, but nothing else either. For 7 precursors, its temperatures of decomposition were a mean 219 K from the published ones (42% of the absolute temperature; +162 K with its sign), or 120 K (23%; +40 K) if their carbon can become graphite, against 85 K for guessing their median. Many of the published ones are only upper bounds, and one is disputed. On the old cases, which are no test of the changes, it grew the metal in 19 of the 24 that did (RPBE in 4, and rev-vdW-DF2 in 2 if every adsorbate crowds every other), and wrongly in 3 of the 11 that didn't. It was off by 78 K (16%; +58 K) in 18 lowest reported temperatures of growth, against 47 K for guessing, and by 267 K (50%; +255 K) in 8 of decomposition, or 126 K (24%; +37 K) with graphite, against 86 K. Temperatures outside 50 to 650 °C count as those ends, and without graphite 9 of the 15 precursors didn't decompose below 650 °C. Most of the processes that grew the metal burn the ligands of Ru, Rh or Ir, and none confirms the model's growth from a chloride, or of a silicide or an aluminide.", "The model also missed our pass mark on published processes for Co, Cu, Ni, Pt, W and four nitrides, with no silicide or aluminide among them. They were listed beforehand, but the model was then changed after runs on closely related cycles, and a few weren't calculated. In rev-vdW-DF2 it grew the metal in 13 of 15 that did (7 if every adsorbate crowds every other, and 4 in RPBE), though two of those were only a Cu precursor's own decomposition. The count stayed at 13 until more of nitrogen's steps were added, which made it 14, but that came after these results had been seen, so the gain is no test. It grew the metal in just 2 of 12 more that had been set aside as poorer tests. It grew a conducting nitride in 2 of 10 that did, and only from 450 °C. Of 28 that gave an oxide, another nitride or nothing, it wrongly grew the conductor in 11 (4 with that crowding), and nothing in 14. With O₂ or O₃ as the only co-reactant, all 12 processes of Co, Cu, Ni and W really gave oxides, but it gave the metal in 7. It was off by a mean 122 K (23% of the absolute temperature; +89 K with its sign) in 11 lowest reported temperatures of growth, most of all on the nitrides, against 79 K for guessing their median. In 11 temperatures of decomposition, many only bounds and none on Cu or Ni, it was off by 264 K (51%; +264 K), or 135 K (26%; +84 K) with graphite, against 66 K. Those figures count as 650 °C the 2 that didn't grow below that, and the 7 that didn't decompose (1 with graphite).", "Against the tabulated enthalpies of 26 whole reactions of 12 precursors (halides, carbonyls and RuO₄), for each molecule of precursor, the mean absolute error was 1.57 eV (47% of the mean size) in rev-vdW-DF2, 1.59 (47%) in r²SCAN+rVV10, 1.94 (57%) in optB88-vdW and 1.76 (52%) in RPBE. Every one was too far uphill in every method, so the methods' spread doesn't show this error. VASP repeated three of them in all but RPBE, and was a further 0.05 to 0.36 eV uphill (2% to 13% of the error). In rev-vdW-DF2, 93 differences between them of over 0.3 eV (5.1 on average) were 15% off, and 95% had the right sign. So rev-vdW-DF2 missed our pass mark (0.5 eV and 15%). For 3 that burn two precursors' ligands, the mean absolute error was 5.53 eV (8.9% of the mean size) in rev-vdW-DF2, 4.46 (7.1%) in r²SCAN+rVV10, 5.67 (9.1%) in optB88-vdW and 4.88 (7.8%) in RPBE. So rev-vdW-DF2 missed our pass mark (the same).", "Against 15 barriers of small molecules on Ru, Rh, Ir and NiAl, derived from measurements (three are those of functionals that match molecular beams, one of them RPBE), the mean absolute error was 0.41 eV (46% of the mean size) in rev-vdW-DF2, 0.50 (55%) in r²SCAN+rVV10, 0.35 (39%) in optB88-vdW and 0.16 (18%) in RPBE. On average rev-vdW-DF2 put the 7 from the gas 0.56 eV (77%) too low, the 5 splittings on the surface 0.29 eV (31%) too low and the 3 recombinations 0.28 eV (22%) too high. In rev-vdW-DF2, 29 differences between them of over 0.2 eV (0.87 on average) were 58% off, and 86% had the right sign. So rev-vdW-DF2 missed our pass mark (0.2 eV and 25%, with differences under 50% off and 85% right in sign). RPBE met it. Trends between faces are barely tested. No measured case had a halogen, a precursor or a large ligand, or was on Mo or a silicide.", "Against 9 binding energies of H, O and small molecules on Ru, Rh and Ir, derived from measurements, the mean absolute error was 0.33 eV (29% of the mean size) in rev-vdW-DF2, 0.49 (43%) in r²SCAN+rVV10, 0.33 (29%) in optB88-vdW and 0.29 (25%) in RPBE. In rev-vdW-DF2, all of them were too strong. RPBE's error is mostly that of NH₃ and two alkanes, which it binds too weakly or not at all. In rev-vdW-DF2, 7 differences between them of over 0.2 eV (0.61 on average) were 25% off, and 100% had the right sign. So rev-vdW-DF2 missed our pass mark (0.2 eV and 25%, with differences under 50% off and 85% right in sign). Trends between faces are barely tested. No measured case had a halogen, a precursor or a large ligand, or was on Mo or a compound."], "this_network": {"fragments": 107, "steps": {"with a saddle": 160, "with no saddle on their lowest proposed path": 1, "with an estimated top": 2}, "layers": 19}, "how_steps_are_given": "Each functional's list is the reaction energy and the barrier (electronic, in eV), and log10 of the rate constant per second at 200, 300 and 400 °C. All are for the bare face, and count from reactants that lie apart, so crowding changes them. A rate is the constant times each reactant's coverage, and a landing's is for one site at its dose's pressure. The bonds and the prefactor are rev-vdW-DF2's, and the prefactor goes with the electronic barrier at 300 °C. The lists of fastest steps rank only scissions, chosen transfers and desorption, and not additions or most other reverse steps, which may be faster.", "cycle": {"simulation": "rev-vdW-DF2's at 50 °C", "outcome": "unlimited growth, off the film's composition; the co-reactant by itself, from the clean face, goes on depositing its own metal", "its last cycle's balance for each Cu atom, to two figures, without traces but with side reactions, which an endless supply of gas can make huge": "Cu(dmap)2(g) + 11 AlH3(N(CH3)3)(g) → 10 Al(s) + Cu(s) + 0.31 Hdmap(g) + 1.7 CH3N(CH3)CH2C(CH3)O(g) + 11 N(CH3)3(g) + 16 H2(g)", "route": "One closed route along that cycle's net flows, for one unit of Cu. Others run beside it, so its net reaction needn't be the balance. On balance this route takes up no AlH3(N(CH3)3).", "net": {"reaction": "Cu(dmap)2(g) → Cu(s) + 2 CH3N(CH3)CH2C(CH3)O(g) + H2(g)", "electronic energy, and free energy at 200, 300 and 400 °C with each gas at 1 bar, in eV": {"rev-vdW-DF2": [0.31, -1.78, -2.15, -2.52], "r²SCAN+rVV10": [0.69, -1.4, -1.77, -2.14], "optB88-vdW": [0.39, -1.7, -2.07, -2.44], "RPBE": [-0.35, -2.44, -2.81, -3.18]}, "agreement": "The functionals agree on the sign at 300 °C, where they differ by up to 1.04 eV, or 47% of its mean size.", "by_other_methods": {"about": "Enthalpy at 298 K, partly from measurement. The gases and the solid's free atoms are in each method, in Gaussians, with rev-vdW-DF2's vibrations. The atoms condense by their elements' measured enthalpies of sublimation (CRC Handbook, 2000), and a compound forms from its elements in rev-vdW-DF2. It has no spin–orbit coupling, whose lowering of a heavy atom would put deposition further downhill. No rate or simulation uses it. Against the tabulated enthalpies of 12 reductions of gaseous halides and oxides by H₂, the mean absolute error was 0.46 eV (20% of the mean size) in ωB97M-V, 0.55 (23%) in ωB97M(2) and 0.35 (15%) in CCSD(T). So ωB97M-V missed our pass mark (0.5 eV and 15%). On the 26 reactions by which the slabs' methods were checked, the mean absolute error was 0.72 eV (21% of the mean size) in ωB97M-V, 0.85 (25%) in ωB97M(2) and 0.32 (9.4%) in CCSD(T). On the 3 that burn ligands, the mean absolute error was 1.68 eV (2.7% of the mean size) in ωB97M-V, 1.68 (2.7%) in ωB97M(2) and 0.32 (2.1%) in CCSD(T) (on the 1 that gave a value). No scored case had Rh or Ir.", "enthalpy_at_25_°C_eV": {"ωB97M-V": 0.3, "ωB97M(2)": 0.35}}}, "doses": [{"dose": "Cu(dmap)2", "sum": "Cu(dmap)2(g) → Cu(s) + 2 CH3N(CH3)CH2C(CH3)O(g) + H2(g)", "steps": [{"step": "Cu(dmap)2(g) → Cu(dmap)2*", "rev-vdW-DF2": [-2.25, 0.0, 3.7, 3.7, 3.6], "r²SCAN+rVV10": [-2.65, 0.0, 3.7, 3.7, 3.6], "optB88-vdW": [-2.51, 0.0, 3.7, 3.7, 3.6], "RPBE": [0.02, 0.02, -2.1, -1.9, -1.8]}, {"step": "Cu(dmap)2* → Cu(CH3N(CH3)CH2C(CH3)O)(dmap)* + H*", "times": "2", "rev-vdW-DF2": [0.14, 0.81, 6.4, 7.6, 8.5], "r²SCAN+rVV10": [0.08, 0.78, 6.6, 7.8, 8.7], "optB88-vdW": [0.21, 0.86, 5.8, 7.1, 8.1], "RPBE": [-0.06, 0.95, 4.8, 6.4, 7.4], "bonds_at_the_saddle": "C–H 1.72 Å", "log10_prefactor": 14.7}, {"step": "Cu(CH3N(CH3)CH2C(CH3)O)(dmap)* → Cu(dmap)* + CH3N(CH3)CH2C(CH3)O*", "times": "2", "note": "Its lowest proposed path had no saddle. Any further barrier is the height of a pose on that path over the lowest one.", "rev-vdW-DF2": [0.1, 0.14, 11.6, 11.9, 12.1], "r²SCAN+rVV10": [0.0, 0.1, 12.1, 12.5, 12.7], "optB88-vdW": [0.13, 0.13, 11.3, 11.6, 11.9], "RPBE": [0.32, 0.37, 9.3, 10.0, 10.5], "log10_prefactor": 13.2}, {"step": "Cu(dmap)* → Cu* + dmap*", "rev-vdW-DF2": [0.28, 0.6, 7.0, 8.0, 8.8], "r²SCAN+rVV10": [0.29, 0.63, 6.6, 7.7, 8.5], "optB88-vdW": [0.26, 0.57, 7.2, 8.2, 8.9], "RPBE": [0.52, 0.63, 6.7, 7.8, 8.5], "bonds_at_the_saddle": "Cu–N 3.01 Å", "log10_prefactor": 13.3}, {"step": "Cu(dmap)* + dmap* → Cu(dmap)2*", "rev-vdW-DF2": [0.47, 0.73, 5.4, 6.7, 7.6], "r²SCAN+rVV10": [0.74, 0.88, 3.7, 5.3, 6.5], "optB88-vdW": [0.4, 0.66, 6.1, 7.3, 8.1], "RPBE": [0.17, 0.76, 5.1, 6.4, 7.4], "bonds_at_the_saddle": "Cu–O 2.57 Å", "log10_prefactor": 13.1}, {"step": "CH3N(CH3)CH2C(CH3)O* → CH3N(CH3)CH2C(CH3)O(g)", "times": "2", "rev-vdW-DF2": [0.86, 0.86, 9.5, 10.9, 11.9], "r²SCAN+rVV10": [1.2, 1.2, 5.9, 8.0, 9.4], "optB88-vdW": [1.0, 1.0, 8.0, 9.7, 10.9], "RPBE": [-0.52, 0.0, 13.0, 13.1, 13.1], "log10_prefactor": 18.5}, {"step": "2 H* → H2*", "rev-vdW-DF2": [0.37, 0.91, 4.5, 6.2, 7.4], "r²SCAN+rVV10": [0.67, 1.01, 3.6, 5.4, 6.7], "optB88-vdW": [0.27, 0.94, 4.3, 6.0, 7.2], "RPBE": [0.19, 0.94, 4.3, 6.0, 7.2], "bonds_at_the_saddle": "H–H 1.00 Å", "log10_prefactor": 14.2}, {"step": "H2* → H2(g)", "rev-vdW-DF2": [0.04, 0.04, 11.2, 11.1, 11.0], "r²SCAN+rVV10": [0.05, 0.05, 11.1, 11.1, 11.0], "optB88-vdW": [0.05, 0.05, 11.1, 11.0, 11.0], "RPBE": [-0.02, 0.0, 11.9, 11.6, 11.5], "log10_prefactor": 11.4}, {"step": "Cu* → Cu(s)", "reaction_energy_eV": {"rev-vdW-DF2": -0.81, "r²SCAN+rVV10": -0.97, "optB88-vdW": -0.76, "RPBE": -0.7}}]}]}, "competing_reactions": {"fastest_steps_of_each_reactant_and_ligand": {"Cu(dmap)2*": [{"step": "Cu(dmap)2* → Cu(dmap)* + dmap*", "rev-vdW-DF2": [-0.47, 0.26, 9.4, 9.9, 10.2], "r²SCAN+rVV10": [-0.74, 0.14, 10.6, 10.9, 11.1], "optB88-vdW": [-0.4, 0.27, 9.3, 9.8, 10.2], "RPBE": [-0.17, 0.59, 5.8, 6.9, 7.7], "bonds_at_the_saddle": "Cu–O 2.57 Å", "log10_prefactor": 12.1}, {"step": "Cu(dmap)2* → Cu(CH3N(CH3)CH2C(CH3)O)(dmap)* + H*", "values": "as above"}, {"step": "Cu(dmap)2* + H* → Cu(dmap)* + Hdmap*", "note": "Its top is the highest of several saddles.", "rev-vdW-DF2": [-0.18, 0.75, 6.0, 7.3, 8.2], "r²SCAN+rVV10": [-0.1, 0.9, 4.3, 5.9, 7.1], "optB88-vdW": [-0.13, 0.77, 5.6, 7.0, 8.0], "RPBE": [-0.28, 0.86, 4.8, 6.3, 7.4], "bonds_at_the_saddle": "Cu–O 1.95 Å, O–H 1.49 Å", "log10_prefactor": 13.8}, {"step": "Cu(dmap)2* → Cu(dmap)2(g)", "rev-vdW-DF2": [2.25, 2.25, -5.4, -1.3, 1.5], "r²SCAN+rVV10": [2.65, 2.65, -9.7, -4.8, -1.5], "optB88-vdW": [2.51, 2.51, -8.2, -3.6, -0.4], "RPBE": [-0.02, 0.0, 13.0, 13.1, 13.1], "log10_prefactor": 18.4}], "AlH3(N(CH3)3)*": [{"step": "AlH3(N(CH3)3)* → AlH2(N(CH3)3)* + H*", "rev-vdW-DF2": [-0.12, 0.08, 12.6, 12.7, 12.8], "r²SCAN+rVV10": [-0.16, 0.06, 12.9, 12.9, 12.9], "optB88-vdW": [-0.09, 0.11, 12.3, 12.5, 12.6], "RPBE": [-0.13, 0.12, 12.2, 12.4, 12.5], "bonds_at_the_saddle": "Al–H 2.02 Å", "log10_prefactor": 13.4}, {"step": "AlH3(N(CH3)3)* → AlH3* + N(CH3)3*", "rev-vdW-DF2": [0.35, 0.74, 6.1, 7.4, 8.3], "r²SCAN+rVV10": [0.26, 0.79, 5.6, 7.0, 8.0], "optB88-vdW": [0.35, 0.73, 6.3, 7.5, 8.4], "RPBE": [0.61, 0.62, 7.0, 8.1, 9.0], "bonds_at_the_saddle": "Al–N 3.51 Å", "log10_prefactor": 13.9}, {"step": "AlH3(N(CH3)3)* → AlH3(N(CH3)3)(g)", "rev-vdW-DF2": [1.56, 1.56, 1.0, 3.7, 5.6], "r²SCAN+rVV10": [2.0, 2.0, -3.7, -0.2, 2.3], "optB88-vdW": [1.51, 1.51, 1.4, 4.1, 5.9], "RPBE": [0.54, 0.54, 11.7, 12.6, 13.1], "log10_prefactor": 17.4}], "dmap*": [{"step": "dmap* → CH3N(CH3)CH2C(CH3)O* + H*", "rev-vdW-DF2": [0.72, 1.18, 2.8, 4.7, 6.1], "r²SCAN+rVV10": [0.82, 1.28, 1.8, 3.8, 5.3], "optB88-vdW": [0.74, 1.22, 2.4, 4.4, 5.8], "RPBE": [0.42, 1.1, 3.7, 5.4, 6.7], "bonds_at_the_saddle": "C–H 1.68 Å", "log10_prefactor": 15.1}], "N(CH3)3*": [{"step": "N(CH3)3* → N(CH3)3(g)", "rev-vdW-DF2": [0.82, 0.82, 8.6, 9.9, 10.8], "r²SCAN+rVV10": [1.06, 1.06, 6.1, 7.9, 9.1], "optB88-vdW": [0.92, 0.92, 7.6, 9.1, 10.1], "RPBE": [-0.18, 0.0, 13.0, 13.1, 13.1], "log10_prefactor": 17.2}, {"step": "N(CH3)3* → CH3N(CH2)CH3* + H*", "rev-vdW-DF2": [0.75, 1.13, 3.2, 5.0, 6.3], "r²SCAN+rVV10": [0.75, 1.23, 2.1, 4.1, 5.5], "optB88-vdW": [0.81, 1.19, 2.5, 4.4, 5.8], "RPBE": [0.7, 0.98, 4.7, 6.3, 7.4], "bonds_at_the_saddle": "C–H 2.06 Å", "log10_prefactor": 14.9}]}, "the_precursor_alone": {"about": "One dose and purge of the precursor on the clean face at 400 °C, in rev-vdW-DF2's simulation.", "gases_given_off_less_taken_up_per_nm2": {"CH3N(CH3)CH2C(CH3)O(g)": 250000, "Cu(dmap)2(g)": -120000, "H2(g)": 120000, "Hdmap(g)": 360}, "left_on_each_nm2": {}, "one_of_its_routes": "Cu(dmap)2(g) → Cu(s) + 2 CH3N(CH3)CH2C(CH3)O(g) + H2(g)", "steps": [{"step": "Cu(dmap)2(g) → Cu(dmap)2*", "values": "as above"}, {"step": "Cu(dmap)2* → Cu(dmap)* + dmap*", "values": "as above"}, {"step": "Cu(dmap)* → Cu* + dmap*", "values": "as above"}, {"step": "dmap* → CH3N(CH3)CH2C(CH3)O* + H*", "times": "2", "values": "as above"}, {"step": "CH3N(CH3)CH2C(CH3)O* → CH3N(CH3)CH2C(CH3)O(g)", "times": "2", "values": "as above"}, {"step": "2 H* → H2*", "values": "as above"}, {"step": "H2* → H2(g)", "values": "as above"}, {"step": "Cu* → Cu(s)", "values": "as above"}]}, "by_thermodynamics": {"about": "Each reactant's most favourable overall reaction by itself or with the film, whatever its rate, among the calculated solids and this network's gases, by rev-vdW-DF2's free energy at 300 °C.", "Cu(dmap)2": {"reaction": "Cu(dmap)2(g) → Cu(s) + 3 C(s) + CO2(g) + N2(g) + 6 CH4(g)", "electronic energy, and free energy at 200, 300 and 400 °C with each gas at 1 bar, in eV": {"rev-vdW-DF2": [-3.91, -9.41, -10.43, -11.43], "r²SCAN+rVV10": [-3.74, -9.24, -10.25, -11.26], "optB88-vdW": [-3.98, -9.49, -10.5, -11.51], "RPBE": [-5.63, -11.13, -12.14, -13.15]}, "agreement": "The functionals agree on the sign at 300 °C, where they differ by up to 1.89 eV, or 17% of its mean size."}, "AlH3(N(CH3)3)": {"reaction": "AlH3(N(CH3)3)(g) → AlN(s) + 3 CH4(g)", "electronic energy, and free energy at 200, 300 and 400 °C with each gas at 1 bar, in eV": {"rev-vdW-DF2": [-4.87, -5.97, -6.21, -6.44], "r²SCAN+rVV10": [-5.29, -6.39, -6.63, -6.86], "optB88-vdW": [-4.94, -6.04, -6.27, -6.5], "RPBE": [-4.98, -6.09, -6.32, -6.55]}, "agreement": "The functionals agree on the sign at 300 °C, where they differ by up to 0.42 eV, or 7% of its mean size."}}, "decomposition_in_the_gas": {"method": "Single points in Gaussian bases in our DFT code, on PBE0-D3(BJ) structures, for the single steps that a search with the learned potential OrbMol-v2 found likeliest. Saddles have transition-state theory's rates, and bonds that break without one a ceiling, from rejoining at every collision. The rates are for 10 Pa of the vapour in 100 Pa of N2, and are forward ones alone, so less is lost where the products rejoin. Surfaces, chains and routes of several steps aren't counted, and can be far faster. Against 5 measured rates of silanes' and aluminium alkyls' eliminations at high pressure, the rates were off by a mean factor of 18.1 in ωB97M-V, 19.8 in PBE0-D3(BJ) and 86.0 in r²SCAN-D4. As free-energy barriers, in ωB97M-V, 8 differences between them of over 0.2 eV (0.68 on average) were 29% off, and 100% had the right sign. So ωB97M-V missed our pass mark (tenfold, with differences under 50% off and 85% right in sign). No transition metal's rate was checked, nor the slowing at low pressure. These rates aren't in the simulation.", "Cu(dmap)2": {"fastest_at_400_°C": "Cu(dmap)2 → CuH(dmap) + CH3N(CH3)CH2C(CH3)O", "log10 of the calculated channels' forward rate per second at 200, 300 and 400 °C": {"ωB97M-V": [-3.4, -0.4, 1.7], "PBE0-D3(BJ)": [-2.5, 0.4, 2.4], "r²SCAN-D4": [-1.3, 1.3, 3.2], "ωB97M(2)": [-3.2, -0.2, 1.9]}}, "AlH3(N(CH3)3)": {"fastest_at_400_°C": "AlH3(N(CH3)3) → AlH3 + N(CH3)3", "log10 of a ceiling on the calculated channels' forward rate per second at 200, 300 and 400 °C": {"ωB97M-V": [2.3, 4.2, 5.3], "PBE0-D3(BJ)": [2.3, 4.2, 5.3], "r²SCAN-D4": [2.0, 4.1, 5.2], "ωB97M(2)": [2.2, 4.2, 5.3], "CCSD(T)": [2.1, 4.1, 5.3]}}}}, "simulated_growth": {"about": "Simulated every 25 °C. Growth is the metal's atoms a nm² in the last cycle, and counts from 0.15. It's unlimited, as in chemical vapour deposition, if it's over 30 or if a dose of the precursor by itself still deposits over a quarter as much after 200 to 1,900 s of it, on the shared steps, which lack any traps or routes that this cycle's add. That deposit may then still be changing, by tenfold or more. What one reactant deposits otherwise is named at about that share, and etching is a net loss of the metal. Such rates assume an endless supply of gas. Self-limited growth needn't be saturated, since the cycle may clear the residues that stop a reactant by itself. A window is where growth is self-limited, the metal's share of the deposit is within 9 at.% of the film's, the precursor doesn't go on depositing with its residues, and no foreign solid is named. One is named only if it's favoured at the end of every dose (in unlimited growth, of the precursor's), among the elements and the incomplete set of compounds, nearly all binary, that were calculated. The face also has to hold over one atom a nm² of each of its foreign elements, even if only in whole ligands, so a solid may be favoured within a window too. Of several, the one that gains most for each of its atoms is named, though another may be more stable. All four functionals put every checked deposition from a halide, a carbonyl or RuO4 too far uphill, by about half of its enthalpy's mean size, so a lack of growth, or etching, may be false even where they agree.", "doubt": "Published ALD with this precursor runs at 80 to 175 °C, so any deposition by itself there, and the unlimited growth that follows from it, are probably false. As the precursor lands, a ligand already lets go of much of its hold on the metal, so its binding includes that, and its first barriers aren't those of the whole molecule. Whether a search finds such a form is partly chance, and can make similar precursors' binding differ by over 2 eV. The precursor's carbon has no sink in the model's main runs, so any that stays shuts the face, and limits the growth by assumption. A lack of deposition by the precursor alone, or a window's upper end, is therefore no sign that it's stable. In the other limit, if its carbon can also become graphite with no barrier, which may be too easy, the precursor alone first goes on depositing at 50 °C in rev-vdW-DF2. Only bare C atoms and chains become graphite, so any other fragments can jam the face, and delay that by over 100 K.", "rev-vdW-DF2": {"outcomes": {"50 to 400 °C": "unlimited growth, off the film's composition; the co-reactant by itself, from the clean face, goes on depositing its own metal", "425 to 450 °C": "unlimited growth, off the film's composition, with solid C favoured; the co-reactant by itself, from the clean face, goes on depositing its own metal", "475 to 650 °C": "unlimited growth, off the film's composition; the co-reactant by itself, from the clean face, goes on depositing its own metal"}, "°C": [100, 150, 200, 250, 300, 350, 400], "Cu in a cycle": [1000, 2500, 14000, 65000, 130000, 130000, 120000], "Al in a cycle": [410000, 4100000, 13000000, 12000000, 12000000, 11000000, 11000000], "Cu from the precursor alone, with no sink for its carbon": [1000, 2500, 14000, 65000, 130000, 130000, 120000], "Cu from the precursor alone, if its residues can form solids, and its carbon graphite, with no barrier": [1000, 2500, 14000, 65000, 130000, 130000, 120000], "atoms from AlH3(N(CH3)3) alone, in one dose after a long exposure of the clean face": [410000, 4100000, 13000000, 12000000, 12000000, 11000000, 11000000], "C left in broken ligands by its first dose": [0, 0, 0, 0, 0, 0, 0]}, "r²SCAN+rVV10": {"outcomes": {"50 to 125 °C": "unlimited growth, off the film's composition, with solid Cu3Al favoured; the co-reactant by itself, from the clean face, goes on depositing its own metal", "150 to 350 °C": "unlimited growth, off the film's composition; the co-reactant by itself, from the clean face, goes on depositing its own metal", "375 to 650 °C": "unlimited growth, off the film's composition, with solid C favoured; the co-reactant by itself, from the clean face, goes on depositing its own metal"}, "°C": [100, 150, 200, 250, 300, 350, 400], "Cu in a cycle": [360, 790, 5500, 22000, 82000, 130000, 120000], "Al in a cycle": [110000, 1500000, 11000000, 12000000, 12000000, 11000000, 11000000], "Cu from the precursor alone, with no sink for its carbon": [330, 760, 5400, 22000, 82000, 130000, 120000], "Cu from the precursor alone, if its residues can form solids, and its carbon graphite, with no barrier": [330, 760, 5400, 22000, 82000, 130000, 120000], "atoms from AlH3(N(CH3)3) alone, in one dose after a long exposure of the clean face": [110000, 1500000, 11000000, 12000000, 12000000, 11000000, 11000000], "C left in broken ligands by its first dose": [0, 0.13, 0.042, 0.024, 0.014, 0.0089, 0.43]}, "optB88-vdW": {"outcomes": {"50 to 650 °C": "unlimited growth, off the film's composition; the co-reactant by itself, from the clean face, goes on depositing its own metal"}, "°C": [100, 150, 200, 250, 300, 350, 400], "Cu in a cycle": [110, 930, 8300, 38000, 120000, 130000, 120000], "Al in a cycle": [83000, 660000, 3700000, 10000000, 12000000, 11000000, 11000000], "Cu from the precursor alone, with no sink for its carbon": [88, 910, 8300, 38000, 120000, 130000, 120000], "Cu from the precursor alone, if its residues can form solids, and its carbon graphite, with no barrier": [88, 910, 8300, 38000, 120000, 130000, 120000], "atoms from AlH3(N(CH3)3) alone, in one dose after a long exposure of the clean face": [83000, 660000, 3700000, 10000000, 12000000, 11000000, 11000000], "C left in broken ligands by its first dose": [0, 0, 0, 0, 0, 0, 0]}, "RPBE": {"outcomes": {"50 to 650 °C": "the cycles deposit an excess of the co-reactant's metal, with solid Cu9Al4 favoured; the co-reactant by itself, from the clean face, goes on depositing its own metal"}, "°C": [100, 150, 200, 250, 300, 350, 400], "Cu in a cycle": [0, 0, 0, 0, 0, 0, 0], "Al in a cycle": [9200, 61000, 290000, 830000, 1500000, 1700000, 1400000], "Cu from the precursor alone, with no sink for its carbon": [0, 0, 0, 0, 0, 0, 0], "Cu from the precursor alone, if its residues can form solids, and its carbon graphite, with no barrier": [0, 0, 0, 0, 0, 0, 0], "atoms from AlH3(N(CH3)3) alone, in one dose after a long exposure of the clean face": [9200, 61000, 290000, 830000, 1500000, 1700000, 1400000], "C left in broken ligands by its first dose": [0, 0, 0, 0, 0, 0, 0]}, "rev-vdW-DF2, if every adsorbate crowds every other": {"50 to 400 °C": "no growth of Cu, with solid Cu9Al4 favoured", "425 to 650 °C": "no growth of Cu, with solid Cu9Al4 favoured; the co-reactant by itself, from the clean face, goes on depositing its own metal"}}, "one_simulated_cycle": {"about": "Cycle 3 of rev-vdW-DF2's simulation at 50 °C, on each nm². Only the largest amounts are given.", "doses": [{"dose": "Cu(dmap)2", "gases_given_off_less_taken_up": {"CH3N(CH3)CH2C(CH3)O(g)": 2600, "Cu(dmap)2(g)": -1600, "H2(g)": 1000, "Hdmap(g)": 490, "AlH2(dmap)(g)": 28}, "left_after_its_purge": {"Al(dmap)*": 2.6, "dmap*": 2.0, "H*": 0.87}}, {"dose": "AlH3(N(CH3)3)", "gases_given_off_less_taken_up": {"H2(g)": 25000, "AlH3(N(CH3)3)(g)": -16000, "N(CH3)3(g)": 16000, "AlH2(dmap)(g)": 3.3, "CH3N(CH3)CH2C(CH3)O(g)": 0.0052}, "left_after_its_purge": {"Al*": 13, "Al(dmap)*": 1.3, "H*": 1.2, "AlH*": 1.1}}]}, "simulated_window_up_to_400_°C": {"rev-vdW-DF2": "none", "r²SCAN+rVV10": "none", "optB88-vdW": "none", "RPBE": "none", "agreement": "No functional has one.", "rev-vdW-DF2, if every adsorbate crowds every other": "none"}}